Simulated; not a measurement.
{"formula": "Ca2Co3As4", "space_group": "P-4m2", "property": "magnetic ground state among collinear orders", "method": {"name": "r²SCAN", "program": "dft", "known_error": "On metals of V to Ni other than oxides and halides in our tests, it told rightly whether a magnet has a net moment or is an antiferromagnet in 82 of 96, made strong magnets' net moments 14% too large on average, and gave moments to 13 of 22 that have no magnetic order. Its competing phases and elements may have used any of our builds. Put on one zero, their energies agreed within 0.13 meV per atom in nine of ten, but about one magnetic run in fifty ended in another state."}, "notes": ["The moments are spins alone, and a site's is that within a sphere whose radius is about 0.4 of its atom's shortest bond.", "A label such as Co1 counts that element's sites, in the structure's order.", "Moments that are too large can reverse the polarisation's sign, as they do in iron.", "r²SCAN puts the magnetic metals Cr, Fe and Co too low in energy beside many of their compounds, so one that has been made can seem unstable, most of all where that element is among its competing phases.", "In our tests r²SCAN made most magnetic metals' net moments too large, a few by over half. A weak moment can be several times too large, and even a large one may not be real."], "caution": "Some of these results are doubtful; see the notes after them.", "values": {"magnetic_order": "ferromagnetic", "kind_of_order_is_decided_in_this_method": true, "net_moment_μB_per_formula_unit": 2.54, "magnetisation_T": 0.19, "site_moments_μB": {"Co1": 0.85, "Co2": 0.84, "Co3": 0.78}, "spin_polarisation_at_fermi_level_percent": -6, "list_of_orders": [{"order": "parallel spins", "energy_meV_per_magnetic_atom": 0}, {"order": "spins opposed in none of the Co1–Co2 pairs at 2.83 Å and all of the Co2–Co3 pairs at 4.91 Å", "energy_meV_per_magnetic_atom": 8.5}, {"order": "spins opposed in none of the Co1–Co2 pairs at 2.83 Å and half of the Co2–Co3 pairs at 4.91 Å", "energy_meV_per_magnetic_atom": 9.5}]}, "structure": {"cell": {"a": 4.003, "c": 9.813}, "sites": [["Ca", "2g", 0, 0.5, 0.2594], ["Co", "1a", 0, 0, 0], ["Co", "1b", 0.5, 0.5, 0], ["Co", "1c", 0.5, 0.5, 0.5], ["As", "2g", 0, 0.5, 0.6075], ["As", "2g", 0, 0.5, 0.8812]], "relaxed_in": "r²SCAN", "starting_structure": "a calculated one, made by putting other elements into a structure from the Materials Project or the Crystallography Open Database and relaxing it with the learned potential PET-OMat"}, "ground_state": {"method": "r²SCAN", "program": "dft", "energy_above_hull_meV_per_atom": 56}, "notes_on_the_results": {"notes": ["By their coarse meshes of k-points, the list's energies can be several meV off.", "The polarisation is averaged over about 0.1 eV, and is negative since it favours the minority spin.", "This is the lowest state found from 15 collinear starts. The list's distances and energies, per Co, are from rougher runs with fewer k-points, on the structure relaxed from parallel spins. With the full k-points, and relaxed only where that promised a gain, the best other state lies 10.4 meV per Co higher. The list leaves out further states, from +32 up."]}}